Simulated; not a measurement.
{"subject": "A step of wet etching: the Si–Ge bond of Si(OSiH₃)(GeH₃)₂–GeH₃, attacked in water by OH⁻, with 3 further water molecules", "context": "The cluster is a free molecule that stands for one site of SiGe under its native oxide, with no lattice to hold it. The etchant is met in TMAH, KOH and ammonia baths. Clusters and etchants are crossed systematically, so this needn't be a workable etch, and one step's rate isn't a film's etch rate.", "cluster_smiles": "[SiH3]O[Si:1]([GeH3])([GeH3])[GeH3:2]", "etchant_smiles": "[OH-:3]", "numbered_atoms": "1 is the centre, 2 leaves it, and 3 or an atom like it attacks. Protons on N, O, S and halogens are free to move, so the names are of the starting forms.", "total_charge": -1, "method": {"search": "A learned potential (OrbMol-v2), with a correction for the solvent that we fitted to DFT, searched at random for the complexes, intermediates and saddles, with protons passing directly or by way of the other molecules. It kept only paths on which the named etchant breaks the named bond, though a water may bind the centre too, and which leave the cluster's other bonds whole. So an attack by another of the molecules, on another bond or on a capping group may be faster. Most of that search ran on a quicker network that we taught to copy the potential, which then refined the lowest. All structures are closed shells, so no path by way of radicals, or of the solid's own electrons and holes, was searched.", "structures_and_vibrations": "B3LYP-D4 in PySCF, in a C-PCM continuum of water with SMD's radii (but at least 2 Å for metals), then converged the lowest candidates, followed each saddle downhill to both its ends by relaxations in short steps, and gave the vibrations, by differences of its forces. Its basis is def2-SVP on H to F, and def2-TZVP on heavier atoms without the main groups' f functions, with diffuse functions on N, chalcogens and halogens. Every structure, vibration and energy here is from DFT or beyond. ", "energies": "Final energies are single points by PySCF, in the def2-TZVPD basis with density fitting, in SMD's continuum of water at 25 °C, with SMD18's radii for Br and I and at least 2 Å for each metal. Elements past Kr have def2's scalar-relativistic core potentials, and there is no other relativity, no spin–orbit coupling and no counterpoise correction. The second continuum is C-PCM, with 1.2 times the van der Waals radii (1.32 Å for H, and at least 2.4 Å for metals) and no surface tensions. The values in a vacuum are on the same structures. There most ions with two or more negative charges don't bind their last electrons, which only the basis holds in. CCSD(T) is a composite estimate of its basis limit in a vacuum, with ωB97M-V's solvation energy added: Hartree–Fock in quadruple zeta, MP2's correlation extrapolated from triple and quadruple zeta (both by PySCF), and Psi4's DLPNO-CCSD(T) less its local MP2 in triple zeta, with its normal cut-offs, but for a tight one on pairs and looser ones on triples. The bases are jun-cc-pV(n+d)Z for H, B to F and Al to Cl, cc-pwCVnZ for the d block, and aug-cc-pwCVnZ less its highest diffuse shell for the heavier p block, with core potentials from Cu on. The d block's outer cores and the heavier p block's d shells are correlated, and other cores are frozen. On 14 small reactions of ours, the local approximation was 0.014 eV (0.6% of their mean size) from canonical CCSD(T) on average, and at most 0.04 eV (3%), and bound every complex a little too weakly.", "charges_and_bond_orders": "Charges, Wiberg's bond orders (both in intrinsic atomic orbitals) and frontier levels are ωB97M-V's in SMD. Atoms are numbered by their lines in that point's own structure, and angles are in degrees.", "free_energies": "A free energy adds to each method's energy the zero-point and thermal terms of a rigid rotor and harmonic oscillator, with Grimme's free-rotor entropy for soft modes, at 1 mol/L. Each state is the lowest arrangement that was found for it, with no symmetry number or entropy of conformers, so values are for one bond. Changes of conformer and of hydrogen bonds, the moves of protons away from an intermediate's centre or within the reactants' and products' complexes, and a metal's uptake of water are all taken to be fast.", "barriers_and_rates": "The barrier is the largest rise in free energy along the path, from the separate reactants, their complex, or any intermediate that is reached before that rise's top. B3LYP-D4, with estimated thermal terms, judges which minima off the path are so reached. But where such a minimum seemed deep enough to raise the barrier, and its way in lay within about 30 kJ/mol of that top, ωB97M-V at 25 °C settles it for all methods. Every method's barrier is along the path that is lowest by ωB97M-V, which needn't be its own lowest. Rates are Eyring's, with no tunnelling or recrossing. The continuum is that of pure water at 25 °C at every temperature, which is a rough stand-in for a hot or concentrated bath, and its own entropy is counted in the energy. Bringing molecules together costs a gas's entropy here, so a barrier from the separate reactants probably grows too fast with temperature, by roughly 15 kJ/mol in 100 K, and these rates give no reliable activation energy."}, "known_errors": "These calculations missed their check against measurements, in every method. On 31 measured rates of molecules in water, ωB97M-V's barriers are 13 kJ/mol (17%) off on average, which is over a hundredfold in rate. It orders 49 of 53 clearly different pairs of molecules' rates rightly, but its differences are about as far off as the measured ones are large. Against 19 etch rates of Si, Ge and their compounds, each taken as one site's barrier, it's 27 kJ/mol (30%) off, and orders only 16 of 21 clear pairs rightly, so it doesn't predict selectivities. Its 22 activation energies are 30 kJ/mol (51%) too low on average. No molecule tested an oxidation, fluoride's attack on Si, or any bond of Si or Ge but Si–O, and nothing tested HfO₂, ZrO₂, a low-k film or any III–V compound but AlN. For bonds of Ge, ωB97M-V rightly makes SiGe slower than Si in TMAH, but with a barrier 40 kJ/mol (46%) too high. That of Ge in H₂O₂ is 57 (83%) too high, which wrongly makes it slower than Si there, though it really etches far faster. Water's own path also runs in such a bath, so a barrier above water's doesn't mean that this etchant slows the step. In our own tests, three new searches in place of the one, with an earlier and less thorough way of following them up, moved 102 barriers by 4 kJ/mol (6%) on average, 13 of them by over 10, and by at most 26. Converging and vibrating the structures again in a triple-zeta basis on every atom moved 21 smaller cases' barriers by 1.2 kJ/mol (1.4%) on average, and by at most 4. The forces leave out the grid's response. Adding it, on a finer grid, moved 34 structures' free energies by 0.3 kJ/mol on average (0.4% of a typical barrier), and by at most 3.", "separate_reactants": {"about": "The zero of every level is the cluster alone at 1 mol/L, and the etchant together with its waters at 1 mol/L, each in the continuum.", "cluster": {"centre": "Si3", "centre's_charge": 0.62, "centre's_neighbours": [{"atoms": "Si3–Ge6", "group": "GeH₃, which leaves", "length_ang": 2.398, "bond_order": 0.95, "charge": 0.2}, {"atoms": "Si3–O2", "group": "O(Si)", "length_ang": 1.664, "bond_order": 0.72, "charge": -1.0, "hydrogen_bonds_accepted": 0, "angle_from_the_leaving_atom": 110}, {"atoms": "Si3–Ge4", "group": "GeH₃", "length_ang": 2.397, "bond_order": 0.95, "charge": 0.2, "angle_from_the_leaving_atom": 109}, {"atoms": "Si3–Ge5", "group": "GeH₃", "length_ang": 2.392, "bond_order": 0.96, "charge": 0.22, "angle_from_the_leaving_atom": 110}], "highest_filled_eV": -9.113, "lowest_empty_eV": 0.931}, "etchant_with_its_waters": {"molecules": "OH⁻ + 3 H₂O", "highest_filled_eV": -9.85}}, "mechanism": "associative: the centre takes a new group, and the bond breaks afterwards", "lowest_path_found": [{"point": "the reactants' complex", "molecules": "Ge₃Si₂H₁₂O + OH⁻ + 3 H₂O", "free_energy_at_25_C_kJ_per_mol": {"ωB97M-V": 34.5, "PBE0-D3(BJ)": 35.4, "r²SCAN-D4": 34.0, "LC-ωPBE-D3(BJ)": 35.7, "ωB97M-V in C-PCM": 44.8}, "energy_without_thermal_terms_by_ωB97M-V_kJ_per_mol": -28.9, "centre": "Si3", "centre's_charge": 0.6, "centre's_neighbours": [{"atoms": "Si3–Ge6", "group": "GeH₃, which leaves", "length_ang": 2.399, "bond_order": 0.95, "charge": 0.2}, {"atoms": "Si3–O2", "group": "O(Si)", "length_ang": 1.672, "bond_order": 0.71, "charge": -0.99, "hydrogen_bonds_accepted": 1, "angle_from_the_leaving_atom": 111}, {"atoms": "Si3–Ge4", "group": "GeH₃", "length_ang": 2.394, "bond_order": 0.95, "charge": 0.21, "angle_from_the_leaving_atom": 110}, {"atoms": "Si3–Ge5", "group": "GeH₃", "length_ang": 2.394, "bond_order": 0.96, "charge": 0.21, "angle_from_the_leaving_atom": 108}]}, {"point": "saddle 1", "what": "Between the two ends of its descents, Si3–O10 forms and H29 moves from O10 to O9.", "unstable_mode_per_cm": "770i", "that_mode_mostly_changes": ["O9–H29", "O10–H29"], "free_energy_at_25_C_kJ_per_mol": {"ωB97M-V": 33.3, "PBE0-D3(BJ)": 38.6, "r²SCAN-D4": 31.0, "LC-ωPBE-D3(BJ)": 38.4, "ωB97M-V in C-PCM": 29.8}, "energy_without_thermal_terms_by_ωB97M-V_kJ_per_mol": -27.7, "note": "By ωB97M-V, with the thermal terms, it lies under a neighbouring minimum, and so is no barrier from that side.", "centre": "Si3", "centre's_charge": 0.62, "centre's_neighbours": [{"atoms": "Si3–Ge6", "group": "GeH₃, which leaves", "length_ang": 2.385, "bond_order": 0.96, "charge": 0.24}, {"atoms": "Si3–O2", "group": "O(Si)", "length_ang": 1.694, "bond_order": 0.65, "charge": -1.02, "hydrogen_bonds_accepted": 0, "angle_from_the_leaving_atom": 103}, {"atoms": "Si3–Ge4", "group": "GeH₃", "length_ang": 2.394, "bond_order": 0.95, "charge": 0.21, "angle_from_the_leaving_atom": 114}, {"atoms": "Si3–Ge5", "group": "GeH₃", "length_ang": 2.391, "bond_order": 0.95, "charge": 0.21, "angle_from_the_leaving_atom": 115}, {"atoms": "Si3–O10", "group": "OH₂", "length_ang": 2.714, "bond_order": 0.1, "charge": -0.83, "hydrogen_bonds_accepted": 1, "angle_from_the_leaving_atom": 74}], "other_changing_bonds": [{"atoms": "O9–H29", "length_ang": 1.253, "bond_order": 0.4}, {"atoms": "O10–H29", "length_ang": 1.177, "bond_order": 0.47}]}, {"point": "intermediate 1", "what": "an adduct", "molecules": "Ge₃Si₂H₁₃O₂⁻ + 3 H₂O", "free_energy_at_25_C_kJ_per_mol": {"ωB97M-V": 2.1, "PBE0-D3(BJ)": 10.7, "r²SCAN-D4": 4.9, "LC-ωPBE-D3(BJ)": 18.0, "ωB97M-V in C-PCM": -7.8}, "energy_without_thermal_terms_by_ωB97M-V_kJ_per_mol": -75.0, "centre": "Si3", "centre's_charge": 0.9, "centre's_neighbours": [{"atoms": "Si3–Ge6", "group": "GeH₃, which leaves", "length_ang": 2.407, "bond_order": 0.89, "charge": 0.13}, {"atoms": "Si3–O2", "group": "O(Si)", "length_ang": 1.803, "bond_order": 0.47, "charge": -1.03, "hydrogen_bonds_accepted": 1, "angle_from_the_leaving_atom": 94}, {"atoms": "Si3–Ge4", "group": "GeH₃", "length_ang": 2.614, "bond_order": 0.65, "charge": -0.05, "angle_from_the_leaving_atom": 88}, {"atoms": "Si3–Ge5", "group": "GeH₃", "length_ang": 2.408, "bond_order": 0.9, "charge": 0.14, "angle_from_the_leaving_atom": 117}, {"atoms": "Si3–O7", "group": "OH", "length_ang": 1.712, "bond_order": 0.66, "charge": -0.86, "hydrogen_bonds_accepted": 1, "angle_from_the_leaving_atom": 122}]}, {"point": "saddle 2", "what": "Between the two ends of its descents, Si3–Ge6 breaks.", "unstable_mode_per_cm": "52i", "that_mode_mostly_changes": ["Si3–Ge6"], "free_energy_at_25_C_kJ_per_mol": {"ωB97M-V": 3.8, "PBE0-D3(BJ)": 16.9, "r²SCAN-D4": 10.1, "LC-ωPBE-D3(BJ)": 29.3, "ωB97M-V in C-PCM": -8.1}, "energy_without_thermal_terms_by_ωB97M-V_kJ_per_mol": -70.6, "centre": "Si3", "centre's_charge": 1.06, "centre's_neighbours": [{"atoms": "Si3–Ge6", "group": "GeH₃, which leaves", "length_ang": 3.16, "bond_order": 0.24, "charge": -0.3}, {"atoms": "Si3–O2", "group": "O(Si)", "length_ang": 1.709, "bond_order": 0.61, "charge": -1.02, "hydrogen_bonds_accepted": 1, "angle_from_the_leaving_atom": 177}, {"atoms": "Si3–Ge4", "group": "GeH₃", "length_ang": 2.384, "bond_order": 0.92, "charge": 0.17, "angle_from_the_leaving_atom": 78}, {"atoms": "Si3–Ge5", "group": "GeH₃", "length_ang": 2.387, "bond_order": 0.91, "charge": 0.15, "angle_from_the_leaving_atom": 78}, {"atoms": "Si3–O9", "group": "OH", "length_ang": 1.675, "bond_order": 0.72, "charge": -0.88, "hydrogen_bonds_accepted": 1, "angle_from_the_leaving_atom": 79}]}, {"point": "intermediate 2", "what": "an intermediate with the bond broken and a new group on the centre", "molecules": "Ge₂Si₂H₁₀O₂ + GeH₃⁻ + 3 H₂O", "free_energy_at_25_C_kJ_per_mol": {"ωB97M-V": -16.6, "PBE0-D3(BJ)": -3.0, "r²SCAN-D4": -11.1, "LC-ωPBE-D3(BJ)": 9.3, "ωB97M-V in C-PCM": -26.6}, "energy_without_thermal_terms_by_ωB97M-V_kJ_per_mol": -83.4, "centre": "Si3", "centre's_charge": 1.12, "centre's_neighbours": [{"atoms": "Si3–Ge6", "group": "GeH₃, which leaves", "length_ang": 4.486, "bond_order": 0, "charge": -0.42}, {"atoms": "Si3–O2", "group": "O(Si)", "length_ang": 1.647, "bond_order": 0.72, "charge": -1.0, "hydrogen_bonds_accepted": 0, "angle_from_the_leaving_atom": 59}, {"atoms": "Si3–Ge4", "group": "GeH₃", "length_ang": 2.397, "bond_order": 0.91, "charge": 0.17, "angle_from_the_leaving_atom": 68}, {"atoms": "Si3–Ge5", "group": "GeH₃", "length_ang": 2.392, "bond_order": 0.93, "charge": 0.18, "angle_from_the_leaving_atom": 166}, {"atoms": "Si3–O7", "group": "OH", "length_ang": 1.653, "bond_order": 0.77, "charge": -0.9, "hydrogen_bonds_accepted": 1, "angle_from_the_leaving_atom": 86}], "imaginary_modes_counted_as_real_per_cm": ["37i"]}, {"point": "saddle 3", "what": "Between the two ends of its descents, H29 moves from O7 to Ge6.", "unstable_mode_per_cm": "1346i", "that_mode_mostly_changes": ["O7–H29", "Ge6–H29"], "free_energy_at_25_C_kJ_per_mol": {"ωB97M-V": -5.4, "PBE0-D3(BJ)": 0.6, "r²SCAN-D4": -13.6, "LC-ωPBE-D3(BJ)": 11.8, "ωB97M-V in C-PCM": -14.3}, "energy_without_thermal_terms_by_ωB97M-V_kJ_per_mol": -60.7, "centre": "Si3", "centre's_charge": 1.12, "centre's_neighbours": [{"atoms": "Si3–Ge6", "group": "GeH₃, which leaves", "length_ang": 4.049, "bond_order": 0, "charge": -0.12}, {"atoms": "Si3–O2", "group": "O(Si)", "length_ang": 1.663, "bond_order": 0.69, "charge": -1.01, "hydrogen_bonds_accepted": 0, "angle_from_the_leaving_atom": 95}, {"atoms": "Si3–Ge4", "group": "GeH₃", "length_ang": 2.399, "bond_order": 0.9, "charge": 0.15, "angle_from_the_leaving_atom": 77}, {"atoms": "Si3–Ge5", "group": "GeH₃", "length_ang": 2.395, "bond_order": 0.92, "charge": 0.16, "angle_from_the_leaving_atom": 152}, {"atoms": "Si3–O7", "group": "OH", "length_ang": 1.631, "bond_order": 0.83, "charge": -0.94, "hydrogen_bonds_accepted": 2, "angle_from_the_leaving_atom": 44}], "other_changing_bonds": [{"atoms": "Ge6–H29", "length_ang": 1.841, "bond_order": 0.55}, {"atoms": "O7–H29", "length_ang": 1.255, "bond_order": 0.37}]}, {"point": "the products' complex", "molecules": "Ge₂Si₂H₉O₂⁻ + GeH₄ + 3 H₂O", "free_energy_at_25_C_kJ_per_mol": {"ωB97M-V": -95.5, "PBE0-D3(BJ)": -75.6, "r²SCAN-D4": -89.3, "LC-ωPBE-D3(BJ)": -86.0, "ωB97M-V in C-PCM": -94.6}, "energy_without_thermal_terms_by_ωB97M-V_kJ_per_mol": -147.1, "centre": "Si3", "centre's_charge": 1.17, "centre's_neighbours": [{"atoms": "Si3–Ge6", "group": "GeH₄, which leaves", "length_ang": 4.26, "bond_order": 0, "charge": 0.39}, {"atoms": "Si3–O2", "group": "O(Si)", "length_ang": 1.666, "bond_order": 0.67, "charge": -1.01, "hydrogen_bonds_accepted": 0}, {"atoms": "Si3–Ge4", "group": "GeH₃", "length_ang": 2.409, "bond_order": 0.87, "charge": 0.11}, {"atoms": "Si3–Ge5", "group": "GeH₃", "length_ang": 2.408, "bond_order": 0.88, "charge": 0.11}, {"atoms": "Si3–O7", "group": "O", "length_ang": 1.598, "bond_order": 0.95, "charge": -1.02, "hydrogen_bonds_accepted": 3}], "imaginary_modes_counted_as_real_per_cm": ["54i"]}], "barrier": {"at_25_C_kJ_per_mol": {"ωB97M-V": 34.5, "PBE0-D3(BJ)": 38.6, "r²SCAN-D4": 34.0, "LC-ωPBE-D3(BJ)": 38.4, "ωB97M-V in C-PCM": 44.8}, "range_over_the_methods_kJ_per_mol": 10.8, "that_range_as_percent_of_ωB97M-V's_barrier": 31, "by_ωB97M-V_it_runs": "from the separate reactants to the reactants' complex", "its_parts_by_ωB97M-V_kJ_per_mol": {"energy_in_a_vacuum": -34.9, "the_continuum": 6.0, "zero_point_energy": 9.2, "thermal_enthalpy": 1.1, "minus_T_times_entropy": 53.1}, "the_same_rise_by_the_structures'_B3LYP-D4_kJ_per_mol": 36.2}, "rates": [{"celsius": 25, "barrier_by_ωB97M-V_kJ_per_mol": 34.5, "log10_of_the_rate_per_second_with_1_mol_per_L_of_etchant": {"ωB97M-V": 6.8, "PBE0-D3(BJ)": 6.0, "r²SCAN-D4": 6.8, "LC-ωPBE-D3(BJ)": 6.1, "ωB97M-V in C-PCM": 4.9}}, {"celsius": 80, "barrier_by_ωB97M-V_kJ_per_mol": 44.4, "log10_of_the_rate_per_second_with_1_mol_per_L_of_etchant": {"ωB97M-V": 6.3, "PBE0-D3(BJ)": 5.5, "r²SCAN-D4": 6.4, "LC-ωPBE-D3(BJ)": 5.6, "ωB97M-V in C-PCM": 4.8}}], "net_reaction": {"about": "That bond's reaction with the neutral reagent, between separate molecules in the continuum with no explicit water, each at 1 mol/L but for water, which is pure. Against eight measured equilibria, ωB97M-V's net reactions are 28 kJ/mol (109%) too favourable for the four in which HF replaces a borate's OH, and 6 (47%) off on average for the rest.", "smiles": "O + [SiH3]O[Si]([GeH3])([GeH3])[GeH3] >> O[Si]([GeH3])([GeH3])O[SiH3] + [GeH4]", "free_energy_at_25_C_kJ_per_mol": {"ωB97M-V": -85.8, "PBE0-D3(BJ)": -67.3, "r²SCAN-D4": -81.2, "LC-ωPBE-D3(BJ)": -75.3, "CCSD(T)": -79.5, "ωB97M-V in C-PCM": -90.4}, "energy_without_thermal_terms_by_ωB97M-V_kJ_per_mol": -67.5}, "other_saddles_or_held_points": {"about": "These are the structures' own B3LYP-D4 energies, with no thermal terms, above the reactants' complex. None is on the paths above.", "list": [{"between": ["the reactants' complex", "a side reaction's product"], "is_a_saddle": true, "energy_kJ_per_mol": 29.8, "changing_bonds_ang": ["Si–O 2.15", "O–H 1.34", "O–H 1.11"]}, {"between": ["the reactants' complex", "intermediate 2"], "is_a_saddle": true, "energy_kJ_per_mol": 35.0, "changing_bonds_ang": ["Si–Ge 2.46", "Si–O 2.23", "O–H 1.12", "O–H 1.34"]}]}, "starts_in_the_search": 9100, "doubts": ["Some of these results are doubtful; see the notes after them."], "series": ["Si–GeH₃, with GeH₃ or OSiH₃ on the centre, in which what changes is the number of OSiH₃ groups on the centre", "Si(OSiH₃)(GeH₃)₂–GeH₃ with each etchant"], "structures_ang": {"the separate cluster": ["Si 1.829 0.213 2.210", "O 1.259 -0.197 0.722", "Si -0.044 -0.115 -0.310", "Ge -0.592 2.180 -0.731", "Ge 0.579 -1.211 -2.343", "Ge -1.929 -1.213 0.685", "H 1.055 -0.493 3.261", "H 1.708 1.677 2.415", "H 3.252 -0.189 2.279", "H -1.768 2.268 -1.726", "H 0.607 2.945 -1.332", "H -1.011 2.899 0.570", "H 0.948 -2.688 -2.084", "H 1.795 -0.519 -2.996", "H -0.594 -1.173 -3.344", "H -3.136 -1.164 -0.276", "H -1.616 -2.694 0.992", "H -2.340 -0.528 2.007"], "the reactants' complex": ["Si 2.207 -1.650 -0.573", "O 1.352 -0.418 0.126", "Si 0.407 -0.109 1.469", "Ge 1.797 0.866 3.158", "Ge -1.358 1.400 0.887", "Ge -0.573 -2.135 2.300", "O -0.719 0.582 -3.139", "O -2.738 2.195 -2.808", "O -1.350 -1.602 -1.839", "O 1.305 1.713 -1.923", "H 2.188 -1.454 -2.038", "H 1.589 -2.949 -0.215", "H 3.605 -1.618 -0.080", "H 2.430 2.184 2.664", "H 2.939 -0.096 3.551", "H 0.967 1.172 4.422", "H -2.366 0.752 -0.084", "H -0.833 2.703 0.254", "H -2.116 1.764 2.183", "H -1.455 -1.789 3.517", "H 0.498 -3.148 2.756", "H -1.460 -2.815 1.236", "H 1.421 1.137 -1.149", "H -1.952 1.564 -2.957", "H -2.926 2.123 -1.861", "H -1.743 -1.283 -1.014", "H -1.101 -0.758 -2.347", "H -0.555 0.387 -4.073", "H 0.537 1.281 -2.425"], "saddle 1": ["Si -3.242 -1.068 2.503", "O -1.724 -0.470 2.346", "Si -0.632 0.095 1.181", "Ge -0.203 -1.798 -0.219", "Ge -1.776 1.859 0.042", "Ge 1.242 0.799 2.477", "O 2.243 -1.194 -3.396", "O 3.523 -0.269 -1.010", "O 0.722 0.903 -2.968", "O 1.186 1.059 -0.589", "H -3.891 -1.204 1.173", "H -4.054 -0.154 3.345", "H -3.186 -2.400 3.154", "H -0.600 -1.558 -1.690", "H -1.046 -2.999 0.285", "H 1.274 -2.241 -0.196", "H -1.043 3.213 0.166", "H -3.196 2.056 0.638", "H -1.958 1.563 -1.463", "H 1.590 2.284 2.234", "H 2.505 -0.033 2.168", "H 0.951 0.641 3.992", "H 1.742 -1.972 -3.110", "H 3.237 -0.684 -1.851", "H 2.716 0.251 -0.754", "H 1.605 -0.416 -3.269", "H -0.224 0.731 -3.073", "H 1.316 1.996 -0.384", "H 0.924 1.009 -1.736"], "intermediate 1": ["Si -1.587 2.714 -0.834", "O -0.378 1.715 -0.366", "Si 0.120 0.047 -0.839", "Ge 1.061 -2.339 -1.342", "Ge -0.034 0.375 -3.219", "Ge -1.755 -0.998 0.248", "O 1.613 0.286 -0.036", "O 0.291 -0.363 3.716", "O -0.090 2.105 2.444", "O 2.211 -1.378 2.054", "H -2.221 3.318 0.366", "H -1.071 3.813 -1.691", "H -2.632 1.981 -1.598", "H 0.235 -3.269 -2.301", "H 1.266 -3.293 -0.106", "H 2.485 -2.396 -2.004", "H 1.354 0.200 -3.888", "H -0.953 -0.692 -3.862", "H -0.564 1.757 -3.695", "H -2.862 -0.032 0.758", "H -1.313 -1.831 1.478", "H -2.451 -2.003 -0.706", "H 1.698 1.187 0.316", "H 0.997 -0.786 3.165", "H 0.705 -0.210 4.579", "H -0.185 1.923 1.487", "H 0.033 1.225 2.866", "H 2.040 -0.791 1.277", "H 1.987 -2.265 1.732"], "saddle 2": ["Si -0.168 -1.867 -2.900", "O -0.337 -0.622 -1.841", "Si 0.572 0.053 -0.560", "Ge 2.671 0.572 -1.564", "Ge 0.579 -1.709 1.050", "Ge 2.131 1.388 1.842", "O -3.273 -0.329 1.312", "O -2.880 0.702 -1.218", "O -0.406 1.370 -0.220", "O -1.507 1.540 2.303", "H -0.028 -1.341 -4.280", "H -1.370 -2.734 -2.831", "H 1.035 -2.673 -2.567", "H 3.816 -0.191 -0.864", "H 3.003 2.080 -1.514", "H 2.712 0.162 -3.067", "H 2.026 -2.138 1.384", "H -0.114 -1.335 2.378", "H -0.151 -2.979 0.518", "H 1.429 1.302 3.279", "H 2.125 2.985 1.760", "H 3.628 1.258 2.388", "H -2.681 0.303 1.788", "H -3.125 0.289 -0.354", "H -2.381 0.011 -1.686", "H -0.839 1.263 2.950", "H -1.300 1.296 -0.641", "H -1.019 1.551 1.445", "H -4.149 -0.208 1.709"], "intermediate 2": ["Si 0.011 -1.954 1.332", "O -0.916 -0.632 1.019", "Si -1.008 0.965 0.626", "Ge -2.720 1.232 -1.030", "Ge -1.420 2.212 2.624", "Ge -0.793 -2.167 -2.579", "O 0.452 1.494 0.059", "O 3.670 -0.536 -0.637", "O 1.455 0.347 -2.077", "O 2.701 0.865 1.536", "H 0.340 -1.989 2.780", "H -0.764 -3.165 0.980", "H 1.267 -1.915 0.550", "H -2.212 0.918 -2.452", "H -3.931 0.322 -0.735", "H -3.225 2.693 -1.024", "H -1.509 3.725 2.335", "H -2.750 1.779 3.277", "H -0.291 1.988 3.655", "H -0.604 -3.761 -2.575", "H -2.082 -2.198 -1.630", "H -1.653 -2.155 -3.934", "H 3.570 -1.477 -0.430", "H 3.206 1.659 1.767", "H 3.399 -0.067 0.191", "H 0.853 -0.428 -2.251", "H 0.804 1.093 -0.801", "H 2.259 -0.042 -1.656", "H 1.893 1.196 1.078"], "saddle 3": ["Si -1.212 -0.176 2.922", "O -0.754 -1.155 1.681", "Si -0.043 -1.093 0.179", "Ge 1.846 -2.569 0.275", "Ge -1.686 -1.832 -1.399", "Ge 2.975 1.362 1.301", "O 0.416 0.432 -0.171", "O 0.617 1.062 -2.884", "O -1.494 2.350 -0.301", "O -2.160 1.764 -2.898", "H -2.238 0.794 2.463", "H -0.046 0.571 3.452", "H -1.782 -1.032 3.988", "H 1.400 -4.044 0.409", "H 2.763 -2.260 1.481", "H 2.710 -2.471 -1.003", "H -2.199 -3.251 -1.057", "H -2.916 -0.894 -1.415", "H -1.121 -1.882 -2.835", "H 3.181 2.885 1.656", "H 4.368 1.047 0.632", "H 3.207 0.718 2.721", "H -0.320 1.304 -3.038", "H -2.029 1.986 -1.943", "H 0.626 0.823 -1.929", "H -2.146 2.149 0.387", "H -0.788 1.657 -0.197", "H -2.627 0.915 -2.887", "H 1.452 0.840 0.409"], "the products' complex": ["Si 0.949 -2.350 1.602", "O 0.194 -1.152 0.775", "Si -0.154 -0.512 -0.723", "Ge -1.170 -2.287 -1.997", "Ge 1.953 0.053 -1.743", "Ge 1.728 1.553 2.492", "O -1.131 0.746 -0.591", "O -2.218 1.310 1.785", "O -0.277 3.170 -1.255", "O -3.545 0.623 -1.723", "H 2.385 -2.417 1.234", "H 0.822 -2.071 3.051", "H 0.315 -3.658 1.296", "H -2.552 -2.701 -1.430", "H -0.304 -3.571 -2.026", "H -1.402 -1.884 -3.473", "H 2.909 -1.165 -1.794", "H 1.765 0.516 -3.208", "H 2.715 1.184 -1.014", "H 1.198 2.264 1.240", "H 0.550 0.995 3.310", "H 2.514 2.555 3.359", "H 2.659 0.401 2.080", "H -1.791 1.087 0.911", "H -1.482 1.320 2.415", "H 0.393 3.390 -0.592", "H -0.588 2.254 -0.996", "H -3.794 -0.312 -1.682", "H -2.640 0.658 -1.301"]}, "notes_on_the_results": {"doubts": ["The highest point of the climb is the reactants' complex, and no saddle, so the barrier is only a rough one."]}, "run_times": ["search by a learned potential (OrbMol-v2) plus a model of solvation (29 atoms): 639 s on 32 vCPUs (AMD EPYC).", "convergence of saddles, with the descents to their ends, by B3LYP-D4 in C-PCM water, in PySCF, 4 runs (29 atoms): 873 to 2,704 s each on 16 vCPUs (AMD EPYC, Intel Xeon).", "relaxation of the lowest candidates by B3LYP-D4 in C-PCM water, in PySCF, 4 runs (29 atoms): 672 to 835 s each on 16 vCPUs (AMD EPYC, Intel Xeon).", "vibrations by B3LYP-D4 in C-PCM water, in PySCF, 7 runs (29 atoms): 727 to 1,410 s each on 32 vCPUs (AMD EPYC, Intel Xeon).", "def2-TZVPD single points in PySCF, in four functionals in SMD water, and in ωB97M-V also in C-PCM and a vacuum, 9 runs (29 atoms): 709 to 1,219 s each on 8 vCPUs (AMD EPYC, Intel Xeon).", "search by a learned potential (OrbMol-v2) plus a model of solvation, 3 runs (11 to 18 atoms): 148 to 298 s each on 16 vCPUs (AMD EPYC, Intel Xeon).", "relaxation of the lowest candidates by B3LYP-D4 in C-PCM water, in PySCF, 2 runs (16 to 18 atoms): 201 to 275 s each on 8 vCPUs (AMD EPYC, Intel Xeon).", "vibrations by B3LYP-D4 in C-PCM water, in PySCF, 2 runs (16 to 18 atoms): 213 to 341 s each on 16 vCPUs (AMD EPYC).", "relaxation of the lowest candidates by B3LYP-D4 in C-PCM water, in PySCF, 3 runs (3 to 11 atoms): 17 to 108 s each on 4 vCPUs (AMD EPYC).", "vibrations by B3LYP-D4 in C-PCM water, in PySCF, 3 runs (3 to 11 atoms): 7 to 101 s each on 4 vCPUs (AMD EPYC).", "search by a learned potential (OrbMol-v2) plus a model of solvation, 2 runs (3 to 5 atoms): 10 to 15 s each on 4 vCPUs (AMD EPYC).", "def2-TZVPD single points in PySCF, in four functionals in SMD water, and in ωB97M-V also in C-PCM and a vacuum, 5 runs (3 to 18 atoms): 18 to 353 s each on 4 vCPUs (AMD EPYC)."]}